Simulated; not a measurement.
{"formula": "In2Ga3Sn2", "space_group": "P-1", "property": "relaxed structure and formation energy", "method": {"name": "r²SCAN", "program": "dft", "known_error": "On alloys and other crystals with few anions or none in our tests, it missed measured formation enthalpies by 0.05 eV per atom and volumes by 1.5% on average. Its competing phases and elements may have used any of our builds. Put on one zero, their energies agreed within 0.13 meV per atom in nine of ten, but about one magnetic run in fifty ended in another state."}, "notes": ["The values with spin–orbit coupling rest on a further run, with no atom moved. All the others leave it out.", "The hull is built from a list of measured and predicted phases of these elements, in the same method. Most of those were relaxed by a learned potential and then loosely by DFT, which in a few left the potential's cell as it was.", "The states at the Fermi level are averaged over about 0.1 eV.", "A label such as Ga1 counts that element's sites, in the structure's order.", "The formation energy is relative to tetragonal In, α-Ga and grey Sn.", "Our list of phases has no other structure of this formula, so none was compared.", "r²SCAN puts grey tin, the reference for Sn, about 0.1 eV per atom too far below white tin, the metal (against the real difference in Mehl et al., arXiv:2010.07168). So a metal's formation energy can be about 0.1 eV too high for each Sn atom, as our fit to measured intermetallics also finds, with a wide scatter. That changes its energy above the hull only where elemental Sn is a competing phase."], "caution": "Some of these results are doubtful; see the notes after them.", "values": {"formation_energy_eV_per_atom": 0.086, "energy_above_hull_meV_per_atom": 86, "cohesive_energy_eV_per_atom": 2.75, "band_gap_eV": 0.0, "states_at_fermi_level_per_eV_per_atom": 0.34, "unenhanced_sommerfeld_coefficient_mJ_per_K2_per_mol_of_atoms": 0.8, "density_g_per_cm3": 6.58, "volume_Å3_per_atom": 24.38, "magnetic_order": "none", "formation_energy_with_spin_orbit_eV_per_atom": 0.086, "band_gap_with_spin_orbit_eV": 0.0, "states_at_fermi_level_with_spin_orbit_per_eV_per_atom": 0.34, "dimensions_of_bonding": 3, "is_polar": false, "nearest_neighbours_Å": {"Ga–Ga": 2.66, "Ga–Sn": 2.76, "In–Ga": 2.82}, "neighbours": {"In": "4 Ga at 2.82 to 3.13 Å, 2 In at 2.90 and 3.37 Å and 2 Sn at 3.34 and 3.44 Å", "Ga1": "2 Ga at 2.66 Å, 4 In (2 at 2.82 and 2 at 2.91 Å) and 2 Sn at 2.94 Å", "Ga2": "1 Ga at 2.66 Å, 4 Sn at 2.76 to 3.20 Å and 2 In at 2.88 and 3.13 Å", "Sn": "5 Ga at 2.76 to 3.20 Å and 2 In at 3.34 and 3.44 Å"}, "shortest_distances_of_other_pairs_Å": {"Sn–Sn": 3.78}, "lowest_mixture_of_other_formulas": [{"formula": "Ga", "share_of_atoms": 0.429}, {"formula": "In", "share_of_atoms": 0.286}, {"formula": "Sn", "share_of_atoms": 0.286}], "energy_above_that_mixture_meV_per_atom": 86}, "structure": {"cell": {"a": 4.631, "b": 6.51, "c": 6.024, "alpha": 93.82, "beta": 92.14, "gamma": 109.33}, "sites": [["In", "2i", 0.4659, 0.9292, 0.7234], ["Ga", "1a", 0, 0, 0], ["Ga", "2i", 0.1408, 0.3776, 0.2486], ["Sn", "2i", 0.2471, 0.3698, 0.7271]], "relaxed_in": "r²SCAN", "before_relaxation": {"source": "a calculated one from the Alexandria database", "space_group": "P-1", "cell": {"a": 4.905, "b": 6.109, "c": 6.11, "alpha": 95.27, "beta": 90.53, "gamma": 113.02}, "sites": [["In", "2i", 0.4432, 0.8913, 0.7324], ["Ga", "1a", 0, 0, 0], ["Ga", "2i", 0.2412, 0.4856, 0.1348], ["Sn", "2i", 0.1609, 0.3112, 0.6174]]}}, "notes_on_the_results": {"notes": ["DFT reaches this structure both by itself and after a learned potential has taken the relaxation's first steps. No distortion of lower symmetry was looked for, except any that an order of spins or orbitals brings, so the crystal may be unstable against one.", "The crystal's relaxation moved far from the starting structure.", "No moments survive from a start with parallel spins."]}, "run_times": {"relaxation_and_ground_state": ["The learned potential PET-MAD, first guess at the structure, which DFT may not use (7 atoms): 12 s on 4 vCPUs (Intel Xeon).", "r²SCAN single point, 4 runs (7 atoms): from 14 s (210 k-points, light settings) to 17 s (60 k-points, spin-polarised) on 4 vCPUs (AMD EPYC), summing to 62 s.", "r²SCAN single point, 4 runs (7 atoms): from 8 s (210 k-points, spin-polarised, light settings) to 12 s (616 k-points) on 16 vCPUs (AMD EPYC), summing to 39 s.", "r²SCAN relaxation, 6 runs (7 atoms): from 10 s (96 k-points, 9 steps) to 84 s (616 k-points, 21 steps) on 16 vCPUs (AMD EPYC), summing to 3.4 min.", "r²SCAN single point with band energies (7 atoms, 320 k-points, bands at 682 k-points): 20 s on 16 vCPUs (AMD EPYC).", "r²SCAN single point with density of states (7 atoms, 112 k-points, 896-point k-mesh for the density of states): 10 s on 16 vCPUs (AMD EPYC).", "r²SCAN+SOC single point with density of states (7 atoms, 112 k-points, 896-point k-mesh for the density of states): 35 s on 16 vCPUs (AMD EPYC).", "Together these used 87 vCPU-minutes."]}}